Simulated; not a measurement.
{"formula": "VMoRh6", "space_group": "P4/mmm", "property": "relaxed structure and formation energy", "method": {"name": "r²SCAN", "program": "dft", "known_error": "On alloys and other crystals with few anions or none in our tests, it missed measured formation enthalpies by 0.05 eV per atom and volumes by 1.5% on average. Its competing phases and elements may have used any of our builds. Put on one zero, their energies agreed within 0.13 meV per atom in nine of ten, but about one magnetic run in fifty ended in another state."}, "notes": ["A learned potential took the relaxation's first steps, and DFT finished it. No distortion of lower symmetry was looked for, except any that an order of spins or orbitals brings, so the crystal may be unstable against one.", "The hull is built from a list of measured and predicted phases of these elements, in the same method. Most of those were relaxed by a learned potential and then loosely by DFT, which in a few left the potential's cell as it was.", "In our tests the cohesive energies of 22 transition metals missed by 0.4 eV per atom on average, and a compound carries its elements' errors in proportion.", "The states at the Fermi level are averaged over about 0.1 eV.", "A label such as Rh1 counts that element's sites, in the structure's order.", "The formation energy is relative to bcc V, bcc Mo and fcc Rh.", "Our list of phases has no other structure of this formula, so none was compared."], "values": {"formation_energy_eV_per_atom": -0.313, "energy_above_hull_meV_per_atom": 29, "cohesive_energy_eV_per_atom": 5.68, "band_gap_eV": 0.0, "states_at_fermi_level_per_eV_per_atom": 0.61, "unenhanced_sommerfeld_coefficient_mJ_per_K2_per_mol_of_atoms": 1.44, "density_g_per_cm3": 11.54, "volume_Å3_per_atom": 13.75, "magnetic_order": "none", "dimensions_of_bonding": 3, "is_polar": false, "nearest_neighbours_Å": {"Rh–Rh": 2.67, "V–Rh": 2.68, "Mo–Rh": 2.69}, "neighbours": {"V": "12 Rh (8 at 2.68 and 4 at 2.69 Å) [cuboctahedron]", "Mo": "12 Rh (4 at 2.69 and 8 at 2.70 Å) [cuboctahedron]", "Rh1": "2 V at 2.69 Å, 2 Mo at 2.69 Å and 8 Rh at 2.69 Å [cuboctahedron]", "Rh2": "8 Rh (2 at 2.67, 4 at 2.69 and 2 at 2.70 Å), 2 V at 2.68 Å and 2 Mo at 2.70 Å [cuboctahedron]"}, "shortest_distances_of_other_pairs_Å": {"V–Mo": 3.8, "V–V": 3.8, "Mo–Mo": 3.8}, "lowest_mixture_of_other_formulas": [{"formula": "MoRh3", "space_group": "P6_3/mmc", "share_of_atoms": 0.5, "formation_energy_eV_per_atom": -0.262, "structure_is_from": "the Materials Project"}, {"formula": "VRh3", "space_group": "P6_3/mmc", "share_of_atoms": 0.5, "formation_energy_eV_per_atom": -0.424, "structure_is_from": "the Materials Project"}], "energy_above_that_mixture_meV_per_atom": 29}, "structure": {"cell": {"a": 5.377, "c": 3.804}, "sites": [["V", "1a", 0, 0, 0], ["Mo", "1c", 0.5, 0.5, 0], ["Rh", "2f", 0, 0.5, 0], ["Rh", "4k", 0.2487, 0.2487, 0.5]], "relaxed_in": "r²SCAN", "before_relaxation": {"source": "a calculated one from the Alexandria database", "space_group": "P4/mmm", "cell": {"a": 5.424, "c": 3.844}, "sites": [["V", "1a", 0, 0, 0], ["Mo", "1c", 0.5, 0.5, 0], ["Rh", "2f", 0, 0.5, 0], ["Rh", "4k", 0.2486, 0.2486, 0.5]]}}, "notes_on_the_results": {"notes": ["The VRh₃ in the mixture lies 9 meV per atom below a measured form, which is in space group Pm-3m (COD 1523066).", "No lower state came from starting with parallel or opposed spins."]}, "run_times": {"relaxation_and_ground_state": ["The learned potential PET-OMat, first guess at the structure, which DFT may not use (8 atoms): 13 s on 4 vCPUs (Intel Xeon).", "r²SCAN single point, 11 runs: from 7 s (8 atoms, 320 k-points, light settings) to 41 s (16 atoms, 150 k-points, spin-polarised, light settings) on 4 vCPUs (Intel Xeon), summing to 3.6 min.", "r²SCAN single point (16 atoms, 160 k-points, spin-polarised, light settings): 9 s on 16 vCPUs (AMD EPYC).", "r²SCAN relaxation (8 atoms, 350 k-points, 5 steps): 13 s on 4 vCPUs (Intel Xeon).", "r²SCAN relaxation (8 atoms, 784 k-points, 4 steps): 6 s on 16 vCPUs (Intel Xeon).", "r²SCAN single point with band energies (8 atoms, 384 k-points, bands at 184 k-points): 34 s on 4 vCPUs (Intel Xeon).", "Together these used 22 vCPU-minutes."]}}